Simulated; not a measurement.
{"material": "amorphous Fe₅₆B₃₅P₉", "nominal_atomic_percent": {"B": 35.0, "Fe": 56.0, "P": 9.0}, "how_its_cells_were_made": "The learned potential PET-OMat-S 1.0 cooled 4 melts of about 100 atoms (starting temperature 2200 to 2300 K) at 61 to 63 K/ps, with its pressure corrected to DFT's, to 45% of their starting temperature, and then to 300 K in a few ps. VASP, in r²SCAN at one k-point, with collinear spin from a ferromagnetic start, then relaxed each glass's atoms and volume at 0 K. So fast a quench leaves more disorder than a real glass has, and the composition may really crystallise or unmix.", "cell": "Number 2 of 4. One cell's values scatter about the glass's.", "atoms_in_the_cell": {"B": 35, "Fe": 56, "P": 9}, "structure": {"method": "A learned potential's quench, relaxed in r²SCAN by VASP.", "cubic_cell_side_angstrom": 9.823, "positions_angstrom": {"B": [[0.53, 2.58, 4.17], [7.41, 8.95, 9.5], [1.17, 6.69, 0.5], [8.81, 5.45, 2.79], [1.38, 5.34, 5.67], [0.88, 2.38, 5.92], [3.65, 2.52, 7.56], [9.48, 6.0, 9.79], [9.1, 2.14, 6.53], [6.19, 5.99, 7.82], [1.67, 7.1, 8.75], [7.69, 1.5, 3.11], [1.09, 3.34, 0.41], [4.39, 7.2, 3.36], [7.84, 3.13, 7.24], [4.43, 6.16, 8.22], [2.24, 9.61, 5.92], [9.8, 4.05, 3.33], [6.62, 4.2, 7.9], [8.31, 5.7, 4.64], [0.55, 4.96, 7.24], [2.25, 2.91, 8.81], [5.17, 2.57, 9.78], [2.81, 7.97, 6.05], [9.37, 4.22, 0.09], [3.32, 4.84, 5.57], [8.72, 2.7, 3.69], [1.33, 7.07, 5.69], [3.41, 2.06, 3.42], [6.34, 0.75, 2.39], [1.72, 9.79, 8.6], [6.33, 0.7, 6.12], [3.36, 4.59, 8.52], [5.72, 7.84, 4.36], [5.62, 9.06, 5.61]], "Fe": [[0.91, 4.98, 1.73], [7.47, 2.15, 5.28], [7.98, 9.56, 1.68], [7.1, 4.89, 6.06], [1.25, 1.29, 0.23], [7.44, 7.02, 3.32], [1.37, 8.6, 4.3], [5.45, 8.68, 2.35], [7.32, 4.21, 3.46], [0.41, 6.22, 4.0], [9.43, 4.01, 5.57], [3.76, 2.71, 5.46], [9.44, 7.25, 1.73], [2.0, 4.05, 4.15], [7.87, 7.08, 8.75], [8.58, 4.96, 8.17], [9.31, 6.49, 6.38], [1.69, 2.57, 2.31], [7.87, 0.99, 7.66], [7.12, 9.58, 4.22], [4.15, 0.49, 6.55], [9.63, 0.82, 3.36], [5.34, 4.67, 9.37], [2.69, 0.24, 2.4], [5.47, 7.51, 9.45], [5.15, 1.13, 4.18], [6.14, 9.16, 7.74], [9.06, 2.78, 1.55], [1.14, 8.44, 7.24], [4.57, 1.59, 1.73], [3.27, 6.21, 0.23], [1.98, 1.33, 7.26], [2.11, 3.78, 6.88], [5.33, 5.96, 1.88], [2.57, 6.2, 7.21], [7.16, 7.37, 5.87], [3.51, 8.29, 8.24], [2.03, 1.26, 4.58], [5.7, 2.18, 7.74], [7.81, 5.32, 1.03], [2.4, 7.43, 2.35], [2.02, 8.62, 0.29], [3.29, 3.66, 0.69], [5.34, 5.74, 4.44], [0.06, 2.83, 8.33], [3.61, 1.14, 9.17], [9.8, 0.34, 5.78], [4.72, 4.48, 6.94], [3.8, 8.89, 4.46], [4.56, 3.66, 3.05], [6.16, 0.69, 0.15], [9.54, 8.95, 9.37], [7.36, 3.06, 9.48], [4.81, 7.23, 6.39], [1.35, 4.97, 9.04], [2.91, 6.46, 4.59]], "P": [[0.56, 9.31, 1.81], [7.06, 7.49, 1.16], [5.73, 3.49, 4.95], [3.13, 5.27, 2.58], [8.69, 8.64, 7.29], [6.09, 3.72, 1.46], [4.14, 9.16, 0.62], [9.02, 8.5, 3.93], [8.57, 1.16, 0.02]]}}, "density": {"method": "The volume that VASP's r²SCAN gave after the learned potential's quench.", "known_error": "Against 31 measured amorphous metals it was 3% high on average, and its root-mean-square error in a change was 9%.", "g_per_cm3": 6.63}}